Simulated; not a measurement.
{"formula": "Mg2Ga5", "space_group": "I4/mmm", "property": "Seebeck coefficient against doping and temperature", "of": {"carriers": "holes"}, "method": {"name": "Boltzmann equation at a constant relaxation time, on r²SCAN's bands with spin–orbit coupling", "program": "The DFT code and BoltzTraP2 26.3.1", "known_error": "In our tests on six undoped semimetals at 300 K, it had the wrong sign in four, and missed the measured coefficients by 9 to 177 μV/K. In later tests with the DFT code on ScAs and WSi₂, whose bands overlap by over 1 eV, it had the right signs, and missed their small coefficients by up to 7 μV/K. Our only test on a doped crystal whose bands overlap by over 0.1 eV in r²SCAN was Cu₃SbSe₄, which is really a semiconductor, and there it missed measured coefficients by up to 340 μV/K."}, "notes": ["Each mass is that of one parabolic band with as many holes and the same conductivity or Seebeck coefficient. Those are of the holes alone, and count the undoped crystal's own among them.", "The values without an axis are for grains of all orientations side by side.", "While one sign of carrier conducts, the coefficient depends on how the relaxation time changes with energy, and not on its length. The second set of values has scattering in proportion to the density of states, which in doped crystals missed measurements by more, nearly always falling short, and sometimes had the wrong sign. Among undoped semimetals it had the measured sign in CoSi, NbP, NbAs, TaAs and ScAs, but on r²SCAN's bands not in Fe₂VAl.", "Doping only moves the Fermi level in the static crystal's bands, which is crude at 10²¹ per cm³. Phonon drag and polarons are left out, and whether the crystal can be so doped or so heated isn't calculated."], "caution": "Some of these results are doubtful; see the notes after them.", "structure": {"cell": {"a": 8.568, "c": 7.067}, "sites": [["Mg", "8h", 0.2008, 0.2008, 0], ["Ga", "4e", 0, 0, 0.2055], ["Ga", "16n", 0, 0.2985, 0.3181]], "relaxed_in": "r²SCAN", "starting_structure": "a calculated one from the Materials Project"}, "values": {"seebeck_coefficient_microvolt_per_K": null}, "ground_state": {"method": "r²SCAN", "program": "dft", "energy_above_hull_meV_per_atom": 0, "magnetic_order": "none"}, "notes_on_the_results": {"notes": ["The interpolation misses further points by about 20 meV, which is more than our check allows. So the figures are only a guide, and aren't counted as this crystal's values.", "The undoped crystal's own electrons and holes change the coefficient by 10 μV/K or more up to 10²¹ per cm³ at 300 K, up to 10²¹ at 600 K and up to 10²¹ at 900 K, and the second set's often at heavier doping and lower temperature too. Those values, of which some even have their sign reversed, hang on the overlap, and on giving electrons and holes the same relaxation time. r²SCAN can close a real gap.", "The bands have an overlap of 1.46 eV, against an overlap of 1.47 eV without spin–orbit coupling. A narrow gap or an overlap can change much with the method, and these results with it.", "Within 0.3 eV of their top, the valence bands have maxima at Γ (one valley), at Γ (one valley, 0.13 eV lower) and at a point near k = (0.18, 0.1, 0) (8 valleys, 0.27 eV lower). Here k is in the reciprocal axes of the conventional cell. Valleys with a barrier of under 15 meV between them count as one.", "BoltzTraP2 interpolated the bands from 648 k-points that symmetry leaves distinct, and misses further points in and around the overlap by about 20 meV.", "If the real crystal has a gap, even HSE06 may leave it too narrow or closed, since the structure was relaxed without one, which can move the bonds that set it.", "The undoped values hang on the overlap, and the coefficient above all on the assumption that electrons and holes have the same relaxation time.", "The highest power factor is sought among the dopings of 10¹⁷ to 10²¹ per cm³ that give the coefficient the carriers' own sign, and leave the Fermi level within 0.5 eV of the overlap. At 900 K it is still rising at one of those limits. At 300 and 600 K there is no such doping. At 900 K its coefficient is under 100 μV/K in size, so the carriers' own conduction of heat would leave a poor thermoelectric."]}, "run_times": {"this_property": ["r²SCAN+SOC single point with band energies, 6 runs (14 atoms, 192 k-points): from 28 s (bands at 23 k-points) to 78 s (bands at 134 k-points) on 16 vCPUs (AMD EPYC), summing to 5.4 min.", "BoltzTraP2, band interpolation and Boltzmann transport (14 atoms, 18 bands, 648 irreducible k-points): 13 s on 4 vCPUs (Intel Xeon).", "BoltzTraP2, band interpolation and search for valleys (14 atoms, 18 bands, 648 irreducible k-points): 10 s on 4 vCPUs (Intel Xeon).", "Together these used 87 vCPU-minutes."]}}